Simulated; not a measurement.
{"formula": "HfZrZn3", "space_group": "Cmcm", "property": "optical response and colour of a metal", "method": {"name": "r²SCAN", "program": "dft", "known_error": "In our tests on 21 metals, its reflectance near 633 nm missed the measured one by 4 percentage points in the median, but by 19 to 28 in copper, TiN and AuAl₂, and in an earlier test by 38 in VN."}, "notes": ["The spectrum is that of independent particles, without local fields or spin–orbit coupling. The free electrons' damping isn't calculated, but taken as 0.1 eV. The transitions between bands are smeared by 0.1 eV, and their lifetimes, which would smooth peaks and dips, are left out.", "A reflectance is a flat surface's at normal incidence, and the colour is that of its mirror reflection in daylight. They and ε are means over polarisations. The film is free-standing and has that mean ε, and the sunlight is AM1.5G. The sphere is far smaller than the wavelength, and a value for a range is a mean over photon energy.", "The lowest plasmon is taken as the first energy at which ε₁ rises through zero with an ε₂ under 2, or under 5 if that zero is sharp. The strongest peak of energy loss can lie far higher. Over 8 eV ε₁ often grazes zero, so the plasmon can be many eV wide, and another zero could have counted. Its energy hasn't been tested against measurement."], "values": {"unscreened_plasma_energy_of_free_electrons_eV": 3.69, "least_unscreened_plasma_energy_over_polarisations_eV": 2.37, "polarisation_of_plasmon_and_onset": "along a", "lowest_plasmon_eV": 15.7, "interband_onset_eV": null, "reflectance_percent": {"450 nm": 41, "550 nm": 44, "633 nm": 47, "650 nm": 48}, "permittivity_at_633_nm": {"ε1": 0.06, "ε2": 13}, "interband_ε2": {"0.5 eV": 56, "0.75 eV": 37, "1 eV": 25, "1.25 eV": 18, "1.5 eV": 18, "2 eV": 13, "3 eV": 9.4, "5 eV": 12}, "colour_CIELAB": {"L*": 72, "a*": 0, "b*": 3, "C*": 3}, "sunlight_absorbed_by_an_opaque_piece_percent": 47, "daylight_through_a_10_nm_film_percent": 35, "width_of_hyperbolic_range_eV": 0.0, "absorption_of_a_small_sphere_in_water_um2_per_um3": {"400 to 700 nm": 19, "700 to 1350 nm": 7.2}, "mean_interband_ε2_from_800_to_2500_nm": 29}, "structure": {"cell": {"a": 3.25, "b": 25.584, "c": 4.204}, "sites": [["Hf", "4c", 0, 0.2149, 0.25], ["Zr", "4c", 0, 0.9268, 0.25], ["Zn", "4c", 0, 0.3267, 0.25], ["Zn", "4c", 0, 0.5239, 0.25], ["Zn", "4c", 0, 0.6203, 0.25]], "relaxed_in": "r²SCAN", "starting_structure": "a calculated one from the Alexandria database"}, "ground_state": {"method": "r²SCAN", "program": "dft", "energy_above_hull_meV_per_atom": 29, "magnetic_order": "none"}, "notes_on_the_results": {"notes": ["The free electrons' plasma energy is 3.69 eV (4.7 along a, 2.4 along b and 3.6 along c). The plasmon is given for light polarised along a, where the crystal conducts best. That polarisation's ε₁ first rises through zero at 2.98 eV, but with an ε₂ of 9.6 that is too damped to count as a plasmon. The lowest zero that is sharp, or has little loss, is the plasmon at 15.70 eV.", "Up to 8 eV, the mean ε₂ of the transitions between bands has a local peak of 12 at 5.0 eV. For light polarised along a, the ε₂ of the transitions between bands is already over 1 at 0.3 eV, the lowest energy that is looked at, so no onset is given. A clear window, in which it stays under 1 just above the plasmon, is looked for only where the plasmon lies under 5 eV.", "At 633 nm, by axis, ε is −2.8 + 13i along a, 1.9 + 12i along b and 1.1 + 14i along c. Depending on the polarisation, it reflects 51% along a, 42% along b and 47% along c, a contrast of 9 points.", "The absorption of a small sphere of it in water has no strong, clear peak between 0.5 and 5 eV, but rises to 38 μm² per μm³ by 5 eV. The sphere's plasmon needs ε₁ near −3.5 and a small ε₂.", "From 1.25 eV to 2.97 eV, ε₁ is negative for one polarisation and positive for another, and that is the widest of several such stretches. But to count as hyperbolic it has to be larger in size than ε₂ in both, and no such range is 0.05 eV wide. Within that stretch it comes nearest at 1.40 eV, where ε is −6.6 + 19i along a, −2.4 + 18i along b and 4.4 + 18i along c."]}, "run_times": {"this_property": ["r²SCAN single point with independent-particle optics (10 atoms, 450 k-points, 150 bands, k·p interpolation between the k-points): 2.5 min on 4 vCPUs (Intel Xeon)."]}}